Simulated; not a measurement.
{"formula": "Cs3CrSe4", "space_group": "Aem2", "property": "relaxed structure and formation energy", "method": {"name": "r²SCAN+rVV10", "program": "dft"}, "notes": ["A learned potential took the relaxation's first steps, and DFT finished it. No distortion of lower symmetry was looked for, except any that an order of spins or orbitals brings, so the crystal may be unstable against one.", "The hull is built from a list of measured and predicted phases of these elements, in the same method. Most of those were relaxed by a learned potential and then loosely by DFT, which in a few left the potential's cell as it was.", "In our tests the cohesive energies of 22 transition metals missed by 0.4 eV per atom on average, and a compound carries its elements' errors in proportion.", "The states at the Fermi level are averaged over about 0.1 eV.", "A label such as Cs1 counts that element's sites, in the structure's order.", "The formation energy is relative to bcc Cs, antiferromagnetic bcc Cr and trigonal Se.", "Without a U, r²SCAN+rVV10 can turn an insulating sulfide or selenide with moments into a metal, as r²SCAN did GaV₄S₈ in our tests, though most such metals had no gap in HSE06 either.", "r²SCAN+rVV10 can give a metal moments that are too large, or that the real one lacks, and can choose the wrong order."], "caution": "Some of these results are doubtful; see the notes after them.", "structure": {"cell": {"a": 12.828, "b": 10.902, "c": 8.566}, "sites": [["Cs", "4a", 0, 0, 0], ["Cs", "4b", 0.5, 0, 0.1669], ["Cs", "4c", 0.2096, 0.25, 0.1484], ["Cr", "4c", 0.2468, 0.25, 0.6445], ["Se", "4c", 0.0836, 0.25, 0.7526], ["Se", "4c", 0.3729, 0.25, 0.8283], ["Se", "8d", 0.2648, 0.0817, 0.494]], "relaxed_in": "r²SCAN+rVV10", "before_relaxation": {"source": "a calculated one, made by putting other elements into a structure from the Materials Project or the Crystallography Open Database and relaxing it with the learned potential PET-OMat", "space_group": "I-43m", "cell": {"a": 8.711}, "sites": [["Cs", "6b", 0, 0.5, 0.5], ["Cr", "2a", 0, 0, 0], ["Se", "8c", 0.1507, 0.1507, 0.1507]]}}, "values": {"formation_energy_eV_per_atom": -1.043, "energy_above_hull_meV_per_atom": 96, "cohesive_energy_eV_per_atom": 3.15, "band_gap_eV": 0.0, "states_at_fermi_level_per_eV_per_atom": 0.61, "unenhanced_sommerfeld_coefficient_mJ_per_K2_per_mol_of_atoms": 1.45, "density_g_per_cm3": 4.25, "volume_Å3_per_atom": 37.44, "magnetic_order": "ferromagnetic", "kind_of_order_is_decided_in_this_method": false, "net_moment_μB_per_formula_unit": 1.0, "dimensions_of_bonding": 3, "is_polar": true, "nearest_neighbours_Å": {"Cr–Se": 2.25, "Cs–Se": 3.45}, "neighbours": {"Cs1": "6 Se (2 at 3.51, 2 at 3.62 and 2 at 3.64 Å)", "Cs2": "8 Se (4 at 3.46 to 3.48 and 4 at 4.21 to 4.30 Å), 2 Cr at 4.24 Å and 2 Cs at 4.28 Å", "Cs3": "7 Se at 3.45 to 3.92 Å", "Cr": "4 Se (2 at 2.25, 1 at 2.26 and 1 at 2.29 Å) [CrSe₄ tetrahedron]", "Se1": "1 Cr at 2.29 Å and 6 Cs at 3.62 to 3.87 Å", "Se2": "1 Cr at 2.26 Å and 5 Cs (1 at 3.45, 2 at 3.46 and 2 at 4.30 Å)", "Se3": "1 Cr at 2.25 Å and 5 Cs at 3.48 to 4.21 Å"}, "lowest_mixture_of_other_formulas": [{"formula": "Cs2Se2", "space_group": "Pbam", "share_of_atoms": 0.438, "formation_energy_eV_per_atom": -1.179, "structure_is_by_analogy": true}, {"formula": "Cs4CrSe4", "space_group": "P4_2/nmc", "share_of_atoms": 0.281, "formation_energy_eV_per_atom": -1.203, "structure_is_from": "Alexandria"}, {"formula": "CsCr3Se5", "space_group": "C2/m", "share_of_atoms": 0.281, "formation_energy_eV_per_atom": -1.013, "structure_is_by_analogy": true}], "energy_above_that_mixture_meV_per_atom": 96}, "notes_on_the_results": {"notes": ["The crystal's relaxation began in space group I-43m with 8 atoms in the primitive cell, and didn't keep that symmetry.", "Another structure of this formula, one from Alexandria in space group Pnma, lies 65 meV per atom below the crystal. That structure has a formation energy of −1.108 eV per atom and 36.3 Å³ per atom, and is listed with 32 atoms in its primitive cell. On its own mesh of k-points, that structure's gap is zero in r²SCAN+rVV10 (a full calculation may find another magnetic order, and a gap that differs by about 1 eV).", "The magnetic order is undecided, since the lowest states are too close to rank with confidence.", "Its Fermi level lies about 0.3 eV below a gap of about 0.8 eV, with 2 holes between them for every 16 atoms."], "on_the_method": {"known_error": "On compounds with a large volume per atom in our tests, it missed measured formation enthalpies by 0.06 eV per atom and volumes by 1.7% on average. Its competing phases and elements may have used any of our builds. Put on one zero, their energies agreed within 0.13 meV per atom in nine of ten, but about one magnetic run in fifty ended in another state."}}, "run_times": {"relaxation_and_ground_state": ["r²SCAN+rVV10 single point, 11 runs (8 atoms): from 6 s (6×6×6 k-mesh, light settings) to 31 s (256 k-points, spin-polarised, light settings) on 4 vCPUs, summing to 2.7 min.", "r²SCAN+rVV10 single point, 7 runs (spin-polarised): from 12 s (16 atoms, 108 k-points, light settings) to 80 s (32 atoms, 64 k-points, light settings) on 16 vCPUs, summing to 5.3 min.", "r²SCAN+rVV10 relaxation, 8 runs (spin-polarised): from 12 s (8 atoms, 5×5×5 k-mesh, 5 steps) to 13 min (32 atoms, 128 k-points, 12 steps) on 16 vCPUs (Intel Xeon), summing to 22 min.", "r²SCAN+rVV10 single point with band energies, 2 runs (16 atoms, 144 k-points, spin-polarised): 54 s (bands at 8 k-points) and 3.1 min (bands at 91 k-points) on 16 vCPUs (Intel Xeon).", "Together these used 8.5 vCPU-hours."]}}